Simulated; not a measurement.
{"formula": "LuAuGe", "space_group": "P6_3mc", "property": "Mössbauer parameters", "of": {"nucleus": "197Au"}, "method": {"name": "r²SCAN", "program": "dft", "known_error": "Those of linear gold(I) were 11 to 38% too small, and those of square-planar gold(III) up to 1.9 mm/s off, most of all where the measured one is near zero."}, "notes": ["Spin–orbit coupling is left out, which can move the gradients at and beside Lu and Au. In our tests it moved some heavy elements' by next to nothing, and Bi's in Bi₂Se₃ by over half.", "The line was fitted to shifts from −1.47 to +2.45 mm/s, so one outside that range may be further off."], "structure": {"cell": {"a": 4.394, "c": 7.151}, "sites": [["Lu", "2a", 0, 0, 0], ["Au", "2b", "1/3", "2/3", 0.2015], ["Ge", "2b", "1/3", "2/3", 0.7957]], "relaxed_in": "r²SCAN", "starting_structure": "a measured one from the Crystallography Open Database"}, "values": {"sites": {"Au": {"isomer_shift_mm_per_s": null, "quadrupole_splitting_mm_per_s": 1.05, "Vzz_1e21_V_per_m2": 9.86, "asymmetry": 0, "Vzz_axis": "along c (towards a neighbouring Ge)"}}}, "ground_state": {"method": "r²SCAN", "program": "dft", "energy_above_hull_meV_per_atom": 0, "magnetic_order": "none"}, "notes_on_the_results": {"notes": ["The parameters are for atoms at rest. Velocities are for the γ ray of 77.3 keV. The splitting has the sign of eQVzz, for the ground level's tabulated quadrupole moment Q of +547 mb (Stone, IAEA, INDC(NDS)-0833, 2021).", "At Au the isomer shift comes out as +3.34 mm/s.", "By Löwdin's projections in the DFT code, Au's d orbitals hold 9.53 electrons, and dxy + dx²−y² − (dxz + dyz)/2 − dz² is −0.07, with z along the axis of Vzz. These counts move charge from anions to cations, so they compare only between sites with like neighbours, and to about 0.03 electron. A positive imbalance makes Vzz more positive, but uneven p orbitals, which aren't counted, often outweigh it.", "The isomer shift is against a source in Pt, from the density at the nucleus by a straight line that is fitted to the measured shifts of 12 sites. It misses those by nearly a fifth of their range, so the shift isn't given as a value."]}, "run_times": {"this_property": ["r²SCAN single point with electric field gradients (6 atoms, 4,332 k-points): 1.7 min on 4 vCPUs (Intel Xeon).", "r²SCAN single point with electric field gradients on a coarser k-mesh as a check (6 atoms, 2,025 k-points): 37 s on 4 vCPUs (Intel Xeon).", "r²SCAN single point (6 atoms, 847 k-points): 26 s on 4 vCPUs (AMD EPYC).", "Together these used 11 vCPU-minutes."]}}